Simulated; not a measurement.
{"formula": "BaCaMg", "space_group": "I4mm", "property": "magnetic moments under pressure", "method": {"name": "r²SCAN, from cells of slightly less and more volume with the shape and atoms relaxed, at 0 K", "program": "dft", "known_error": "In our tests of r²SCAN on three strongly magnetic metals, the net moment's fall with pressure was within 12% of the measured one in two of them, but three times too small in YFe₂, and in 29 crystals whose d ln m/d ln V was 1 or more, another meta-GGA found no magnetic order in half, and typically differed by a factor of two in the rest."}, "caution": "The crystal's structure or ground state is in some doubt; see the notes after the results.", "structure": {"cell": {"a": 4.201, "c": 14.439}, "sites": [["Ba", "2a", 0, 0, 0], ["Ca", "2a", 0, 0, 0.281], ["Mg", "2a", 0, 0, 0.6615]], "relaxed_in": "r²SCAN", "starting_structure": "a calculated one from the Alexandria database"}, "values": {"log_moment_slope_with_log_volume": 4.88, "hydrostatic_bulk_modulus_GPa": 15.7}, "ground_state": {"method": "r²SCAN", "program": "dft", "energy_above_hull_meV_per_atom": 40, "magnetic_order": "ferromagnetic", "kind_of_order_is_decided_in_this_method": false}, "notes_on_the_results": {"notes": ["With 2% less and more volume (steps of 0.02 in ln V), and the shape and atoms relaxed, in the same magnetic order, the pressure changes by +0.32 and −0.30 GPa, which is a bulk modulus of 15.7 GPa. Each 1% of volume changes a by 0.36% and c by 0.28%.", "The integral of the spin density's size, which is 0.17 μB per atom, changes by −11.19% when squeezed and by +8.34% when stretched, so d ln m/d ln V is 4.88. The net moment changes by −0.009 and +0.004 μB per formula unit.", "The remaining notes are on the crystal's structure and ground state.", "The magnetic order is undecided, since the lowest states are too close to rank with confidence. DFT often gives a metal weak moments that the real one lacks, so this one's may not be real."]}, "run_times": {"this_property": ["r²SCAN relaxation in a fixed cell, 7 runs (3 atoms, 1,728 k-points, spin-polarised): from 14 s (1 step) to 57 s (3 steps) on 16 vCPUs, summing to 4.1 min."]}}